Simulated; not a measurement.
{"formula": "ErIrGe2", "space_group": "Immm", "property": "surface energy and work function", "of": {"face": "(0 0 1)", "termination": "half a plane of Er, with 2 Ge at 1.23 Å beneath it as cut"}, "method": {"name": "r²SCAN on a slab", "program": "our DFT code", "known_error": "In our r²SCAN tests, work functions were 0.2 eV too low on average and up to 0.7 (37 faces of 16 crystals), and five elements' mean surface energies within 21% of measurement; compounds' are untested."}, "notes": ["The surface stress is rough: in our test on one face of a metal, it went from 0.8 to 1.9 N/m with the mesh and the thickness.", "The cut leaves half of one plane on each side, and a face that ends in a whole plane can have very different values.", "The cut breaks 26.9 Er–Ge (3.22 to 3.37 Å), 10.8 Er–Ir (3.14 Å) and 5.4 Ge–Ge (2.45 to 2.47 Å) bonds per nm², for the two new faces together.", "The slab is bare and stoichiometric. A learned potential (PET-OMat) chose its cut and starting positions, from which r²SCAN relaxed it. A reconstruction may have been missed, and no other thickness was tried.", "The values leave out spin–orbit coupling.", "The remaining notes are on the crystal's structure and ground state.", "Er is calculated as trivalent, with its 4f electrons held in the core, so their moment and levels are left out. Its PAW file is pslibrary's, regenerated with an added f projector that was set by agreement with VASP.", "The ground state's values with spin–orbit coupling are our DFT code's without it, plus the changes that VASP finds in r²SCAN, since our DFT code can't add it with our PAW files that hold 4f electrons in the core."], "values": {"surface_energy_J_per_m2": 1.33, "work_function_eV": 2.89, "tensile_surface_stress_averaged_over_directions_N_per_m": -0.9, "outer_atoms_move_out_from_slab_middle_A": {"Er": -0.46}}, "structure": {"cell": {"a": 4.221, "b": 8.801, "c": 16.029}, "sites": [["Er", "4g", 0, 0.2394, 0], ["Er", "4i", 0, 0, 0.2052], ["Ir", "8l", 0, 0.249, 0.3552], ["Ge", "4i", 0, 0, 0.423], ["Ge", "4j", 0.5, 0, 0.0763], ["Ge", "8l", 0, 0.3467, 0.2019]], "relaxed_in": "r²SCAN", "starting_structure": "a measured one from the Crystallography Open Database", "slab": {"atoms": 64, "thickness_A": 16.0, "surface_cell": {"a": 8.44, "b": 8.8, "gamma": 90.0}}}, "ground_state": {"method": "r²SCAN", "program": "our DFT code", "energy_above_hull_meV_per_atom": 0, "magnetic_order_without_4f_moments": "none"}, "notes_on_the_results": {"notes": ["Another cut of this face gives 1.36 J/m², as the mean of its two sides."]}, "run_times": {"this_property": ["The learned potential PET-OMat, first guess at the structure, which DFT may not use (16 atoms): 7 s on 4 vCPUs (Intel Xeon).", "The learned potential PET-OMat, screening and relaxations of candidate slabs, 3 runs (at most 112 atoms): from 54 s (1 face) to 4.3 min (14 faces) on 16 vCPUs (Intel Xeon), summing to 6.2 min.", "Our DFT code, r²SCAN relaxation in a fixed cell (64 atoms, 25 k-points, cell with vacuum, 6 steps): 2.3 min on 16 vCPUs (AMD EPYC).", "Our DFT code, r²SCAN relaxation in a fixed cell (32 atoms, 45 k-points, cell with vacuum, 6 steps): 3.8 min on 4 vCPUs (Intel Xeon Platinum 8488C).", "Our DFT code, r²SCAN relaxation in a fixed cell (64 atoms, 25 k-points, cell with vacuum, 6 steps): 7 s on one H100 GPU.", "Our DFT code, r²SCAN single point, 2 runs: 75 s (64 atoms, 49 k-points, cell with vacuum) and 1.9 min (32 atoms, 441 k-points) on 16 vCPUs (AMD EPYC).", "Our DFT code, r²SCAN single point, 2 runs: 4 s (16 atoms, 980 k-points) and 5 s (32 atoms, 91 k-points, cell with vacuum) on one H100 GPU.", "Our DFT code, r²SCAN single point, 2 runs: 5.5 min (64 atoms, 49 k-points, cell with vacuum) and 9.4 min (16 atoms, 819 k-points) on 4 vCPUs (Intel Xeon).", "Our DFT code, r²SCAN relaxation in a fixed cell (80 atoms, 15 k-points, cell with vacuum, 7 steps): 91 s on 16 vCPUs (AMD EPYC).", "Our DFT code, r²SCAN single point, 2 runs: 89 s (16 atoms, 868 k-points) and 3.2 min (80 atoms, 28 k-points, cell with vacuum) on 16 vCPUs.", "Together these used 6.0 vCPU-hours and 16 s of an H100.", "These runs were for 4 cuts of its faces together."]}}